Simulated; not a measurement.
{"formula": "CaCu2O2", "space_group": "I4_1/amd", "property": "Seebeck coefficient against doping and temperature", "of": {"carriers": "electrons"}, "method": {"name": "Boltzmann equation at a constant relaxation time, on HSE06's bands with spin–orbit coupling, as our own script fitted them to its levels and r²SCAN's", "program": "The DFT code and BoltzTraP2 26.3.1", "known_error": "In our only tests with gaps over 1 eV in r²SCAN, on three oxides and TiCoSb, whose gaps reach 2.2 eV, it fell short of all 14 measured coefficients, typically by a third."}, "notes": ["BoltzTraP2 interpolated the bands from 92 k-points that symmetry leaves distinct, and misses further points near the edges by about 1 meV.", "Each mass is that of one parabolic band with as many electrons and the same conductivity or Seebeck coefficient.", "The values without an axis are for grains of all orientations side by side.", "While one sign of carrier conducts, the coefficient depends on how the relaxation time changes with energy, and not on its length. The second set of values has scattering in proportion to the density of states, which in doped crystals missed measurements by more, nearly always falling short, and sometimes had the wrong sign.", "Doping only moves the Fermi level in the static crystal's bands, which is crude at 10²¹ per cm³. Phonon drag and polarons are left out, and whether the crystal can be so doped or so heated isn't calculated.", "The remaining notes are on the crystal's structure and ground state.", "r²SCAN binds monovalent Cu in oxides too weakly against divalent Cu and the metal, by about 0.1 eV for each Cu atom in our test against measurement. So it makes Cu₂O unstable against CuO and Cu, though the real one is stable.", "r²SCAN puts Cu's and Ag's filled d levels too high, so such a compound's gap is typically 0.8 to 1.5 eV too narrow, and can close."], "caution": "Some of these results are doubtful; see the notes after them.", "structure": {"origin_choice": 2, "cell": {"a": 5.247, "c": 9.484}, "sites": [["Ca", "4a", 0, 0.75, 0.125], ["Cu", "8d", 0, 0, 0.5], ["O", "8e", 0, 0.25, 0.1141]], "relaxed_in": "r²SCAN", "starting_structure": "a calculated one from the Materials Project"}, "values": {"net_doping_per_cm3": [1e+18, 1e+19, 1e+20, 1e+21], "seebeck_coefficient_microvolt_per_K": {"300 K": [-333, -153, -45, null], "600 K": [-427, -236, -85, null], "900 K": [-484, -290, -122, null]}, "seebeck_coefficient_with_scattering_by_density_of_states_microvolt_per_K": {"300 K": [-281, -110, -25, null], "600 K": [-372, -185, -49, null], "900 K": [-426, -233, -70, null]}, "seebeck_coefficient_by_axis_microvolt_per_K": {"a": {"300 K": [-334, -153, -46, null], "600 K": [-428, -237, -86, null], "900 K": [-486, -291, -123, null]}, "c": {"300 K": [-332, -151, -41, null], "600 K": [-424, -232, -79, null], "900 K": [-480, -285, -118, null]}}, "conductivity_over_relaxation_time_1e18_per_ohm_m_s": {"300 K": [0.096, 0.93, 8.3, null], "600 K": [0.09, 0.89, 8.1, null], "900 K": [0.086, 0.85, 7.8, null]}, "conductivity_over_relaxation_time_by_axis_1e18_per_ohm_m_s": {"a": {"300 K": [0.11, 1.1, 9.6, null], "600 K": [0.1, 1.0, 9.4, null], "900 K": [0.098, 0.97, 9.0, null]}, "c": {"300 K": [0.07, 0.68, 5.8, null], "600 K": [0.065, 0.64, 5.6, null], "900 K": [0.06, 0.59, 5.2, null]}}, "fermi_level_above_the_conduction_band_bottom_eV": {"300 K": [-0.03, 0.05, 0.25, null], "600 K": [-0.12, 0.01, 0.23, null], "900 K": [-0.24, -0.05, 0.21, null]}, "conductivity_mass_in_electron_masses": {"300 K": [0.29, 0.3, 0.34, null], "600 K": [0.31, 0.32, 0.35, null], "900 K": [0.33, 0.33, 0.36, null]}, "seebeck_mass_in_electron_masses": {"300 K": [0.29, 0.29, 0.32, null], "600 K": [0.3, 0.3, 0.32, null], "900 K": [0.31, 0.31, 0.33, null]}, "highest_power_factor_over_relaxation_time_1e10_W_per_m_K2_s": {"300 K": 2.2, "600 K": 6.4, "900 K": 13}, "doping_at_that_power_factor_per_cm3": {"300 K": 1e+19, "600 K": 5e+19, "900 K": 4e+20}, "seebeck_coefficient_at_that_power_factor_microvolt_per_K": {"300 K": -128, "600 K": -127, "900 K": -73}, "with_a_coefficient_of_at_least_100_microvolt_per_K": {"highest_power_factor_over_relaxation_time_1e10_W_per_m_K2_s": {"900 K": 12}, "doping_at_that_power_factor_per_cm3": {"900 K": 8e+19}, "seebeck_coefficient_at_that_power_factor_microvolt_per_K": {"900 K": -133}}, "gap_of_these_bands_eV": 2.73}, "ground_state": {"method": "r²SCAN", "program": "dft", "energy_above_hull_meV_per_atom": 71, "magnetic_order": "none"}, "notes_on_the_results": {"notes": ["The bands are r²SCAN's, corrected by a fit to HSE06's own levels at 38 k-points. Near the edges the fit misses a point that is left out of it by about 7 meV, on average.", "The bands have a gap of 2.73 eV, against a gap of 1.68 eV in r²SCAN with spin–orbit coupling.", "Within 0.3 eV of their bottom, the conduction bands have minima at Γ (one valley).", "A null Seebeck coefficient at one doping is where the Fermi level would lie over 0.5 eV beyond the gap, which wasn't calculated.", "The highest power factor is sought among the dopings of 10¹⁷ to 10²¹ per cm³ that give the coefficient the carriers' own sign, and leave the Fermi level within 0.5 eV of the gap. At 900 K it is still rising at one of those limits. At 900 K its coefficient is under 100 μV/K in size, so the carriers' own conduction of heat would leave a poor thermoelectric."]}, "run_times": {"this_property": ["r²SCAN+SOC single point with band energies, 3 runs (10 atoms, 75 k-points): from 8 s (bands at 20 k-points) to 12 s (bands at 40 k-points) on 16 vCPUs (Intel Xeon), summing to 32 s.", "r²SCAN+SOC single point with band energies, 3 runs (10 atoms, 75 k-points): from 11 s (bands at 4 k-points) to 17 s (bands at 8 k-points) on 4 vCPUs (Intel Xeon), summing to 41 s.", "Gaussian-process model of a hybrid's correction to the bands, 3 runs: 1 to 2 s each on 4 vCPUs (AMD EPYC), summing to 4 s.", "HSE06+SOC single point with band energies, 2 runs (10 atoms, 32 k-points, light settings): 2.7 min (bands at 18 k-points) and 2.7 min (bands at 12 k-points) on 16 vCPUs (Intel Xeon).", "BoltzTraP2, band interpolation and Boltzmann transport (10 atoms, 8 bands, 92 irreducible k-points): 7 s on 4 vCPUs (AMD EPYC).", "BoltzTraP2, band interpolation and search for valleys (10 atoms, 8 bands, 92 irreducible k-points): 3 s on 4 vCPUs (AMD EPYC).", "Together these used 98 vCPU-minutes."]}}